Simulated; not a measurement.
{"formula": "Lu5Si3", "space_group": "P6_3/mcm", "property": "relaxed structure and ground state", "method": {"name": "optB86b-vdW", "program": "VASP 6.6.1", "in_general": "The crystal is relaxed with density functional theory in VASP, a plane-wave PAW code, using optB86b-vdW, a nonlocal van der Waals functional, with spin. DFT starts from a learned potential's guess (PET-MAD or PET-OMat) where that lies near the starting structure, and from the starting structure too where the guess goes far. A few collinear magnetic orders are tried wherever a moment survives, and the relaxation keeps the starting symmetry unless such an order lowers it. All this is at 0 K, for perfectly ordered crystals, without zero-point energy, spin–orbit coupling or a Hubbard U. VASP gives the energies, forces and stresses, and our own optimiser moves the atoms and the cell, with the stress corrected for the finite cutoff."}, "values": {"volume_Å3_per_atom": 22.03, "density_g_per_cm3": 9.04, "formation_energy_eV_per_atom": -0.719, "band_gap_eV": 0.0, "magnetic_order": "none"}, "structure": {"cell": {"a": 8.172, "c": 6.095}, "sites": [["Lu", "4d", "1/3", "2/3", 0], ["Lu", "6g", 0.2413, 0, 0.25], ["Si", "6g", 0.605, 0, 0.25]], "relaxed_in": "optB86b-vdW", "starting_structure": "a measured one from the Crystallography Open Database", "before_relaxation": {"space_group": "P6_3/mcm", "cell": {"a": 8.2, "c": 6.142}, "sites": [["Lu", "4d", "1/3", "2/3", 0], ["Lu", "6g", 0.2412, 0, 0.25], ["Si", "6g", 0.6045, 0, 0.25]]}}, "measured": ["Measured at an unlisted temperature: a = 8.200 Å and c = 6.142 Å (Zeitschrift für Naturforschung B 59, 969, 2004; COD 7222809). The relaxed volume is 1.4% smaller. In the measured cell, the relaxed fractional coordinates put every atom within 0.01 Å of its measured place."], "notes_on_the_results": {"notes": ["Relaxed Lu₅Si₃: space group P6_3/mcm, 16 atoms in the primitive cell, 22.03 Å³ per atom, 9.04 g/cm³", "Neighbours: Lu1 has 6 Si at 2.94 Å and 8 Lu (2 at 3.05 and 6 at 3.52 Å). Lu2 has 5 Si (2 at 2.82, 1 at 2.97 and 2 at 3.30 Å) and 10 Lu (2 at 3.42, 4 at 3.52 and 4 at 3.63 Å). Si has 9 Lu at 2.82 to 3.30 Å. The shortest Si–Si distance is 3.50 Å.", "Formation energy: −0.719 eV per atom, from hcp Lu (space group P6_3/mmc) and Si (space group Fd-3m).", "Magnetism: no moments. No lower state came from starting with parallel spins.", "Band gap (optB86b-vdW): none, so it is a metal. The density of states at the Fermi level, averaged over about 0.1 eV, is 0.51 per eV per atom."]}, "run_times": {"this_calculation": ["The learned potential PET-MAD, first guess at the structure, which DFT may not use (16 atoms): 11 s on 4 vCPUs (AMD EPYC).", "VASP, optB86b-vdW single point, 4 runs (16 atoms): from 76 s (96 k-points, light settings) to 2.8 min (96 k-points, spin-polarised, light settings) on 32 vCPUs, summing to 8.1 min.", "The learned potential PET-OMat, finite-difference Hessian to precondition DFT's relaxation (16 atoms): 12 s on 4 vCPUs (AMD EPYC).", "VASP, optB86b-vdW relaxation (16 atoms, 80 k-points, 6 steps): 6.9 min on 32 vCPUs (Intel Xeon).", "VASP, optB86b-vdW single point with band energies (16 atoms, 175 k-points, bands at 64 k-points): 5.9 min on 32 vCPUs (AMD EPYC).", "Together these used 11 vCPU-hours."]}}